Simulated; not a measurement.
{"formula": "Ru(TeO3)2", "space_group": "P2_1/c", "property": "Mössbauer parameters", "of": {"nucleus": "99Ru"}, "method": {"name": "r²SCAN", "program": "dft", "known_error": "In our tests its isomer shifts missed 11 measured ones by 0.06 mm/s on average, of a range of 1.9."}, "notes": ["The parameters are for atoms at rest. Velocities are for the γ ray of 89.4 keV. The coupling is eQVzz, for the excited level's tabulated quadrupole moment Q of +231 mb (Stone, IAEA, INDC(NDS)-0833, 2021).", "The hyperfine field rests on the calculated magnetic order, leaves out its orbital and dipolar parts, which can be as large, and isn't given as a value. In our tests on two oxides, with parallel spins, it was 0.9 and 2.9 times the measured one.", "The isomer shift is against Ru metal, from the density at the nucleus by a straight line that is fitted to the measured shifts of 11 sites. Four of those are complex ions, which we calculated in salts of our own choice. We haven't compared this nucleus's calculated couplings with measured ones.", "Spin–orbit coupling is left out, which can move the gradients at and beside Te. In our tests it moved some heavy elements' by next to nothing, and Bi's in Bi₂Se₃ by over half.", "The gradients are those of the magnetic state, whose order, uneven filling of the orbitals or slight distortion can give a site a gradient or an asymmetry that the structure's symmetry forbids.", "The gradient at Ru depends on how its open d shell is filled, which spin–orbit coupling, left out here, can change. In our tests on four salts of Fe with nearly degenerate d orbitals, the splittings were mostly 1.6 to 3 times too large.", "The remaining notes are on the crystal's structure and ground state.", "The magnetic orders were compared without spin–orbit coupling, which is strong on Ru, and can change which is lowest.", "r²SCAN can choose the wrong magnetic order, or give one to a crystal that really has none."], "caution": "The crystal's structure or ground state is in some doubt; see the notes after the results.", "values": {"sites": {"Ru": {"isomer_shift_mm_per_s": -0.24, "quadrupole_coupling_mm_per_s": 1.45, "Vzz_1e21_V_per_m2": 18.8, "asymmetry": 0.07, "Vzz_axis": "at 20° to its shortest bond (to O)", "contact_hyperfine_field_T": null}}}, "structure": {"cell": {"a": 5.402, "b": 7.105, "c": 9.17, "beta": 123.76}, "sites": [["Ru", "2a", 0, 0, 0], ["Te", "4e", 0.3122, 0.1585, 0.7903], ["O", "4e", 0.1869, 0.0881, 0.2468], ["O", "4e", 0.2757, 0.7145, 0.5845], ["O", "4e", 0.3067, 0.1516, -0.0032]], "relaxed_in": "r²SCAN", "starting_structure": "a calculated one from the Open Quantum Materials Database"}, "ground_state": {"method": "r²SCAN", "program": "dft", "energy_above_hull_meV_per_atom": 39, "magnetic_order": "antiferromagnetic"}, "notes_on_the_results": {"notes": ["At Ru the calculation gives a contact hyperfine field of size 36.6 T.", "By Löwdin's projections, Ru's d orbitals hold 6.15 electrons, and dxy + dx²−y² − (dxz + dyz)/2 − dz² is +0.62, with z along the axis of Vzz. These counts move charge from anions to cations, so they compare only between sites with like neighbours, and to about 0.03 electron. A positive imbalance makes Vzz more positive, but uneven p orbitals, which aren't counted, often outweigh it.", "The remaining notes are on the crystal's structure and ground state.", "Without a U, the gap in r²SCAN of a compound with moments on an open d shell can be several times too narrow."]}, "run_times": {"this_property": ["r²SCAN single point with electric field gradients (36 atoms, 72 k-points, spin-polarised): 45 s on 16 vCPUs (AMD EPYC).", "r²SCAN single point (36 atoms, 72 k-points, spin-polarised): 64 s on 16 vCPUs (AMD EPYC).", "Together these used 29 vCPU-minutes."]}}